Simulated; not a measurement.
{"formula": "Ba5(BO3)3F", "space_group": "Pnma", "property": "the gap in a hybrid made for molecules, with unscreened exchange at long range", "method": {"name": "a long-range corrected hybrid, starting from the crystal as relaxed in r²SCAN", "program": "dft", "settings": {"hybrid": "CAM-B3LYP"}, "run_in": "CAM-B3LYP", "as_run": ["The DFT code calculated the crystal as relaxed in r²SCAN, with no atom moved, in CAM-B3LYP, which has 19% exact exchange at short range and 65% at long range, with parameters fitted to molecules."], "in_general": "CAM-B3LYP (Yanai et al., 2004) and LC-ωPBE (Vydrov and Scuseria, 2006) lack a crystal's screening. Spin–orbit coupling and zero-point motion are left out. Allowing for those, in our tests CAM-B3LYP's gaps were 1 to 3 eV too wide in semiconductors and main-group oxides, and LC-ωPBE's 4 to 5, reaching 5 and 7 with partly filled d shells. CAM-B3LYP was within about 1 eV in alkali halides and alkaline-earth fluorides. The DFT code gives the levels and the moments. Our own scripts find the band edges, taking levels between the k-mesh's points from a like hybrid of shorter range."}, "notes": ["The DFT code calculated the crystal as relaxed in r²SCAN, with no atom moved, in CAM-B3LYP, which has 19% exact exchange at short range and 65% at long range, with parameters fitted to molecules."], "values": {"band_gap_by_CAM-B3LYP_in_eV": 8.78}, "structure": {"cell": {"a": 7.634, "b": 14.835, "c": 10.304}, "sites": [["Ba", "4c", 0.2125, 0.25, 0.021], ["Ba", "8d", 0.0258, 0.6103, 0.2525], ["Ba", "8d", 0.2463, 0.1194, 0.3739], ["B", "4c", 0.2212, 0.25, 0.6145], ["B", "8d", 0.1986, 0.0403, 0.0602], ["O", "4c", 0.067, 0.25, 0.5452], ["O", "4c", 0.2194, 0.25, 0.7493], ["O", "4c", 0.3801, 0.25, 0.5507], ["O", "8d", 0.0919, 0.0892, 0.1429], ["O", "8d", 0.2211, 0.0374, 0.6048], ["O", "8d", 0.2252, 0.0681, 0.9332], ["F", "4c", 0.3958, 0.25, 0.2356]], "relaxed_in": "r²SCAN", "starting_structure": "a measured one from the Crystallography Open Database"}, "notes_on_the_results": {"notes": ["Band gap (CAM-B3LYP): 8.78 eV, direct, at Γ. r²SCAN's own gap is 4.63 eV, and direct."]}, "run_times": {"this_calculation": ["CAM-B3LYP single point (72 atoms, 4 k-points): 2.9 min on 32 vCPUs (AMD EPYC).", "The DFT code, double-range-separated hybrid single point with band energies (72 atoms, 4 k-points, bands at 6 k-points): 6.5 min on 32 vCPUs (AMD EPYC).", "Together these used 5.0 vCPU-hours."]}}